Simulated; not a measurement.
{"formula": "ZnV2O6", "space_group": "P-31m", "property": "spin–orbit splittings at the band edges", "method": {"name": "r²SCAN with spin–orbit coupling", "program": "dft", "known_error": "In our tests on 11 semiconductors with no atom heavier than tellurium, r²SCAN's split-off energies were typically 5% under the measured ones (in Carrier and Wei, arXiv:cond-mat/0403409), while its gaps are usually too narrow, and its spin splittings have had only one test against measurement (Sakano et al., arXiv:1205.3005)."}, "notes": ["The bands, and so the gap, were made self-consistent with spin–orbit coupling, with no atom moved.", "The crystal has an inversion, which with time reversal keeps every level twofold, so no band's spins are split.", "Coordinates of k are in the reciprocal axes of the conventional cell.", "The remaining notes are on the crystal's structure and ground state.", "The gap in r²SCAN is typically 20 to 30% too narrow, by our tests."], "caution": "The crystal's structure or ground state is in some doubt; see the notes after the results.", "structure": {"cell": {"a": 4.834, "c": 4.436}, "sites": [["Zn", "1a", 0, 0, 0], ["V", "2d", "1/3", "2/3", 0.5], ["O", "6k", 0.3564, 0, 0.2703]], "relaxed_in": "r²SCAN", "starting_structure": "a calculated one from the Open Quantum Materials Database"}, "values": {"r²SCAN_gap_without_the_coupling_eV": 1.76, "r²SCAN_gap_with_the_coupling_eV": 1.75, "valence_top_at": "near k = (0.29, 0, 0)", "conduction_bottom_at": "M", "valence_spin_splitting_meV": 0, "valence_spin_splitting_coefficient_α_eV_Å": 0, "conduction_spin_splitting_meV": 0, "conduction_spin_splitting_coefficient_α_eV_Å": 0}, "measured": ["Measured on ZnV2O6 (C2/m): band gap 2.09 eV (powder, diffuse reflectance)."], "ground_state": {"method": "r²SCAN", "program": "dft", "energy_above_hull_meV_per_atom": 99, "magnetic_order": "none"}, "notes_on_the_results": {"notes": ["Without the coupling, neither edge is a threefold level that lies clear of the other bands, so no split-off energy is given.", "The remaining notes are on the crystal's structure and ground state.", "Another structure of this formula, one from the Materials Project in space group C2/m, lies 93 meV per atom below the crystal."]}, "run_times": {"this_property": ["r²SCAN+SOC single point with band energies (9 atoms, 5×5×5 k-mesh, with a search for the band edges over many further k-points): 5 s on 16 vCPUs (AMD EPYC)."]}}